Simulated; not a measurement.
{"material": "amorphous TiO₂", "defect": "interstitial Ca", "method": "These results are calculated by density functional theory, in the hybrid HSE06 unless a key names another functional. The film is modelled by 6 periodic cells, with no surface, which were chosen from 8 for a low energy and a wide gap. First the learned potential PET-MAD-S 1.6 quenched them from the melt at about 50 K/ps, with springs to keep hot anions from pairing. r²SCAN then aged each by keeping whichever of over 100 local disturbances lowered it, and r²SCAN+rVV10 relaxed it to zero stress. Plain r²SCAN then relaxed its atoms once more. Each site is a random hollow of a cell. The film only relaxes about the defect, and isn't melted or annealed with it, so an impurity that was there during growth may be bonded otherwise. The search can move the defect by a bond or more, and to another place at each charge. Our plane-wave PAW DFT code relaxed each charge at fixed volume and spin, first in r²SCAN (500 eV) from distorted starts and from the neighbouring charges' structures, and then in HSE06 (450 eV) from the best of those, at Γ. Spin–orbit coupling and zero-point motion are left out. Charged cells have Kumagai and Oba's correction, and vertical levels that of Gake et al., both in our own code, with the film's dielectric constants from perturbation theory in r²SCAN, at Γ in one to three of its cells.", "known_error": "In our tests, mostly on vacancies, H and main-group guests in oxides and nitrides, a site's thermodynamic level in HSE06 moved by 0.05 eV in VASP at the same structures (root mean square), by 0.2 in a cell four times as large, and by 0.2 with 60% more starts, which moved a mean of six sites by 0.1. Most hardly moved, and a few by 1 eV or more. Those starts moved HSE06's vertical levels by 0.4 eV, and formation energies in both HSE06 and r²SCAN by 0.2, apart from two sites in Si₃N₄. Where we compared them, HSE06's gaps of such cells lay from about 1.5 eV under measured ones (SiO₂ and AlN) to about 1 over (Nb₂O₅), so whether a level near an edge is in a real film's gap isn't settled.", "check_against_measurements": "In HSE06, eleven vertical levels in amorphous oxides were 0.9 eV from measured absorption, photoemission and detrapping energies (root mean square), which misses our bar of 0.6, though an absorption also has the attraction that these leave out. The error in a change was 1.2 eV, against 2.1 for predicting none. HSE06's thermodynamic levels in two silicate glasses failed against redox potentials in melts: under 80% of pairs were in order, and changes were worse than predicting none. A melt compensates each charge and these cells don't, and the errors follow the defect's charge, by about 1 eV for each unit.", "definitions": "A level is the Fermi level at which two relaxed charges are equal in energy, whatever barrier lies between them. A vertical level keeps the atoms of its first charge, and has no attraction between electron and hole. Each method's edges are its own highest filled and lowest empty levels of the same cell with nothing added. They can be tail states, and they and the film's own traps can lie on the miscoordinated atoms that a fast quench leaves. U is the level at which a charge gains an electron less that at which it loses one. It is given only at sites where every carrier is on or beside the defect, and the spin on the Ca changes in both steps with no bond between anions made or broken, so its mean needn't be the difference of the mean levels. A carrier counts as spread if under about half of it lies in a sphere of 15 atoms' volume. So small a cell can't hold a shallow, hydrogen-like state. A state with no unpaired electron is spin-restricted. Each method has its own state of each charge, which is the lowest that it found, except that one with a spread carrier has to be 0.7 eV lower to count, and one with a carrier trapped elsewhere 0.5 eV. Charges that weren't tried can be lower, as the film itself can trap further carriers. A bond is any contact within 0.45 Å of the covalent radii's sum that no third atom bridges at over 80°. Formation energies have the Fermi level at the method's own valence edge, and exchange atoms with fcc Ca. They leave out what the glass itself gained, where undoing the defect shows a gain. If the Ca held all the change, its formal valence would be the charge. An atom's spin or share is that in its Voronoi cell.", "charges_tried": ["+2", "+1", "0"], "site": "2 of 6", "place_angstrom": [2.32, 2.41, 8.65], "the_host_cells_atoms_by_number_of_bonds_in_r2scan": {"O": {"2": 16, "3": 46, "4": 10}, "Ti": {"5": 8, "6": 26, "7": 2}}, "structure_before_relaxing_made_from_the_r2scan_host": {"lattice_angstrom": [[10.793, -0.065, -0.27], [-0.067, 10.968, -0.284], [-0.276, -0.288, 10.715]], "positions_angstrom": {"O1": [7.68, 6.9, 1.8], "O2": [7.91, 8.21, 5.47], "O3": [10.62, 1.47, -0.19], "O4": [2.48, 8.18, 9.56], "O5": [7.06, 0.1, 5.81], "O6": [9.34, 9.24, 10.44], "O7": [0.48, 2.34, 2.52], "O8": [8.64, 2.74, 4.87], "O9": [9.69, 10.28, 5.7], "O10": [10.11, 0.92, 4.14], "O11": [2.57, 9.88, 7.36], "O12": [8.84, 8.46, 7.78], "O13": [8.07, 4.98, 10.7], "O14": [4.33, 8.24, 6.93], "O15": [4.32, 9.82, 9.29], "O16": [4.97, 2.05, 4.67], "O17": [9.86, 8.01, 3.84], "O18": [8.25, 10.81, 8.24], "O19": [2.88, 0.3, 4.16], "O20": [3.62, 3.24, 7.32], "O21": [2.43, 6.11, 8.13], "O22": [8.29, 9.58, 2.93], "O23": [10.29, 6.23, 5.7], "O24": [3.7, 8.66, 4.06], "O25": [3.19, 6.56, 1.28], "O26": [7.42, 1.4, 3.32], "O27": [0.3, 3.58, 5.52], "O28": [8.16, 3.48, 1.76], "O29": [2.38, 2.29, 10.95], "O30": [8.43, 4.74, 6.47], "O31": [6.6, 2.62, 6.76], "O32": [1.12, 6.57, 0.01], "O33": [5.7, 4.17, 8.3], "O34": [7.05, 7.51, 9.61], "O35": [1.03, 5.68, 3.93], "O36": [1.36, 1.11, 6.26], "O37": [6.39, 9.19, 7.71], "O38": [5.96, 7.65, 3.84], "O39": [5.81, 10.2, 2.46], "O40": [5.01, 2.38, 9.98], "O41": [9.69, 2.17, 7.36], "O42": [9.18, 0.67, 1.75], "O43": [7.97, 2.4, 9.58], "O44": [7.0, 10.34, -0.1], "O45": [4.77, 6.48, 9.31], "O46": [5.75, 0.61, 8.55], "O47": [2.72, 3.16, 4.46], "O48": [0.59, 8.34, 7.14], "O49": [8.39, 5.83, 3.86], "O50": [1.73, 4.38, 1.92], "O51": [5.93, 4.85, 0.42], "O52": [4.22, 0.58, 0.74], "O53": [0.42, 10.17, 2.49], "O54": [2.4, 7.18, 5.72], "O55": [1.58, -0.3, 0.36], "O56": [0.13, 0.1, 8.54], "O57": [4.55, 3.57, 2.22], "O58": [5.46, 7.79, 1.02], "O59": [10.3, 5.99, 1.4], "O60": [1.02, 9.45, 4.84], "O61": [9.71, 6.04, 8.53], "O62": [3.93, 5.65, 4.1], "O63": [3.25, 9.34, 1.69], "O64": [4.84, 5.87, 6.65], "O65": [3.21, 4.57, 9.9], "O66": [4.19, 0.79, 6.79], "O67": [9.92, 4.03, 3.16], "O68": [1.45, 7.81, 3.03], "O69": [10.62, 3.69, 10.07], "O70": [6.11, 4.32, 4.86], "O71": [7.11, 6.44, 7.26], "O72": [6.73, 1.64, 0.95], "Ti73": [6.8, 1.71, 5.08], "Ti74": [9.37, 1.26, 8.88], "Ti75": [3.12, 1.49, 5.43], "Ti76": [2.88, 6.72, -0.52], "Ti77": [1.0, 2.9, 0.78], "Ti78": [0.69, 7.38, 4.84], "Ti79": [9.46, 4.66, 4.98], "Ti80": [4.55, 10.14, 7.52], "Ti81": [5.34, 11.38, 10.14], "Ti82": [0.75, 10.3, 6.89], "Ti83": [3.88, 4.9, 8.06], "Ti84": [4.17, 7.09, 5.09], "Ti85": [10.0, 9.93, 3.7], "Ti86": [7.85, 7.73, 3.62], "Ti87": [5.73, 7.37, 8.01], "Ti88": [4.15, 3.65, 0.41], "Ti89": [9.19, 2.19, 3.0], "Ti90": [4.51, 3.84, 3.96], "Ti91": [1.5, 6.31, 1.97], "Ti92": [8.02, 9.75, 6.44], "Ti93": [6.54, 4.63, 6.6], "Ti94": [3.15, 10.07, -0.01], "Ti95": [9.02, 6.75, 7.08], "Ti96": [10.62, 10.78, 0.53], "Ti97": [1.13, 3.84, 3.64], "Ti98": [7.22, 3.37, 0.14], "Ti99": [9.9, 5.3, 10.18], "Ti100": [4.94, 8.68, 2.54], "Ti101": [7.38, 0.04, 2.01], "Ti102": [5.18, 2.3, 7.91], "Ti103": [2.29, 7.95, 7.55], "Ti104": [6.54, 6.63, 0.21], "Ti105": [10.45, 1.89, 5.76], "Ti106": [2.18, 9.62, 3.31], "Ti107": [7.88, 9.18, 9.34], "Ti108": [8.73, 5.3, 2.02], "Ca109": [2.32, 2.41, 8.65]}}, "gap_in_hse06_ev": 4.27, "gap_in_r2scan_ev": 3.01, "levels": [{"charges": "+2/+1", "above_valence_edge_in_hse06_ev": 3.51, "below_conduction_edge_in_hse06_ev": 0.76, "above_valence_edge_in_r2scan_ev": 2.76, "notes_on_hse06": ["Here a carrier lies mainly on the film's atoms beyond the defect's first neighbours at charge +1, in a trap that the film has anyway or that the defect made."]}, {"charges": "+1/0", "above_valence_edge_in_hse06_ev": 3.53, "below_conduction_edge_in_hse06_ev": 0.74, "above_valence_edge_in_r2scan_ev": 2.97, "notes_on_hse06": ["Here a carrier lies mainly on the film's atoms beyond the defect's first neighbours at charge +1 and 0, in a trap that the film has anyway or that the defect made."]}], "states_in_hse06": [{"charge": "+2", "unpaired_electrons": 0, "lowest_of_the_charges_tried_at_fermi_levels": "below 3.51 eV", "formation_energy_in_r2scan_ev": -9.47, "correction_included_in_hse06_ev": 0.73, "bonds_of_the_added_Ca": "O at 2.32, O at 2.40, O at 2.44, O at 2.48, O at 2.48, O at 2.67 Å", "unpaired_electrons_tried_in_either_method": [0], "starts": {"HSE06": 1, "r²SCAN": 6}, "largest_force_ev_per_angstrom": 0.028, "relaxed_positions_of_atoms_that_moved_over_0.15_angstrom": {"O20": [3.5, 3.24, 7.63], "O29": [2.32, 2.33, 10.74], "O41": [9.92, 2.2, 7.45], "O48": [0.61, 8.44, 7.37], "O56": [0.43, 0.27, 8.57], "O69": [10.74, 3.64, 9.95], "Ti84": [4.01, 7.06, 5.17], "Ca109": [1.49, 2.42, 8.45]}}, {"charge": "+1", "unpaired_electrons": 1, "carriers": "some trapped elsewhere in the film", "lowest_of_the_charges_tried_at_fermi_levels": "above 3.51 eV and below 3.53 eV", "formation_energy_in_r2scan_ev": -6.71, "correction_included_in_hse06_ev": 0.39, "bonds_of_the_added_Ca": "O at 2.32, O at 2.36, O at 2.45, O at 2.45, O at 2.46, O at 2.73 Å", "atoms_with_most_spin": [{"atom": "Ti89", "spin": 0.73, "from_the_added_atom_angstrom": 6.0, "bonds": "O at 2.01, O at 2.02, O at 2.03, O at 2.04, O at 2.10, O at 2.12, O at 2.20 Å"}], "unpaired_electrons_tried_in_either_method": [1], "starts": {"HSE06": 2, "r²SCAN": 11}, "largest_force_ev_per_angstrom": 0.043, "relaxed_positions_of_atoms_that_moved_over_0.15_angstrom": {"O20": [3.49, 3.24, 7.62], "O29": [2.3, 2.33, 10.74], "O41": [9.93, 2.18, 7.44], "O48": [0.63, 8.44, 7.36], "O56": [0.47, 0.26, 8.56], "O69": [10.71, 3.64, 9.96], "Ti105": [10.31, 1.88, 5.66], "Ca109": [1.48, 2.39, 8.42]}}, {"charge": "0", "unpaired_electrons": 2, "carriers": "some trapped elsewhere in the film", "lowest_of_the_charges_tried_at_fermi_levels": "above 3.53 eV", "formation_energy_in_r2scan_ev": -3.74, "bonds_of_the_added_Ca": "O at 2.34, O at 2.37, O at 2.39, O at 2.47, O at 2.48, O at 2.70 Å", "atoms_with_most_spin": [{"atom": "Ti88", "spin": 0.86, "from_the_added_atom_angstrom": 3.8, "bonds": "O at 1.88, O at 1.94, O at 2.00, O at 2.12, O at 2.12 Å"}, {"atom": "Ti89", "spin": 0.73, "from_the_added_atom_angstrom": 6.0, "bonds": "O at 2.01, O at 2.02, O at 2.03, O at 2.03, O at 2.11, O at 2.12, O at 2.19 Å"}], "other_minima": [{"uncorrected_energy_over_this_in_hse06_ev": 0.27, "unpaired_electrons": 0}], "unpaired_electrons_tried_in_either_method": [0, 2], "starts": {"HSE06": 2, "r²SCAN": 18}, "largest_force_ev_per_angstrom": 0.038, "relaxed_positions_of_atoms_that_moved_over_0.15_angstrom": {"O15": [4.25, 9.94, 9.24], "O20": [3.51, 3.23, 7.52], "O29": [2.2, 2.27, 10.69], "O41": [9.93, 2.2, 7.43], "O48": [0.61, 8.46, 7.39], "O56": [0.46, 0.28, 8.56], "O69": [10.68, 3.64, 9.9], "Ti78": [0.68, 7.3, 4.69], "Ti84": [4.03, 7.08, 5.18], "Ti105": [10.33, 1.9, 5.66], "Ca109": [1.5, 2.43, 8.43]}}]}